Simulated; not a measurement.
{"title": "Selective deposition: MoCl₅ [molybdenum pentachloride] on a layer of the inhibitor SiMe₂(nOct)(NMe₂) [(dimethylamino)dimethyl(octyl)silane] on amorphous SiO₂ with 4.1 OH per nm²", "layer": {"each_molecule_binds_by": "SiMe₂(nOct)(NMe₂) + H* → SiC₁₀H₂₃* + C₂H₇N", "molecules_in_the_full_cell": 4, "molecules_per_nm2": 2.8, "note": "The layer is taken as given here, whether or not it would form and last at a process's temperature."}, "notation": "A star marks what is bound to the surface, and an inhibitor's group is written as its formula in square brackets.", "series": [{"series": "Selective deposition: MoCl₅ [molybdenum pentachloride] on a layer of SiMe₂(nOct)(NMe₂) [(dimethylamino)dimethyl(octyl)silane] on each surface", "what_changes": "the surface"}, {"series": "Selective deposition: each precursor on a layer of SiMe₂(nOct)(NMe₂) [(dimethylamino)dimethyl(octyl)silane] on amorphous SiO₂ with 4.1 OH per nm²", "what_changes": "the precursor"}, {"series": "Selective deposition: MoCl₅ [molybdenum pentachloride] on a layer of each inhibitor on amorphous SiO₂ with 4.1 OH per nm²", "what_changes": "the inhibitor"}], "method": {"slab": "The slab was cut from a glass that the learned potential PET-MAD-S 1.6 quenched from the melt, and that r²SCAN+rVV10 relaxed to zero stress. Its lower part is held, and the cut bonds there are capped with H or OH. That potential chose which silanols to condense, and annealed the top, and r²SCAN+rVV10 then chose among several forms. Learned potentials proposed the layer's packing. For this record DFT relaxed all but the 34 held atoms of the slab's 233 (Si₃₃C₄₀H₁₀₀O₆₀), in a periodic cell of 12.05 by 12.04 Å at 91° (1.45 nm²) that is 35 Å high. Those atoms and that height are the full layer's.", "dft": "Plane-wave PAW DFT, with a cutoff of 540 eV (around which the plane waves fade out), the Γ point alone, Gaussian smearing of 0.01 eV and a dipole correction. Each gas is one molecule in a box, at the same cutoff. Structures were converged on r²SCAN+rVV10's own forces, to 0.05 eV/Å, or at worst 0.1, unless a doubt says otherwise, by our optimiser, in which a learned potential only chooses the next point. Each energy is then a single point with a search for lower electronic states, magnetic ones included. The values in HSE06-D3(BJ), optB88-vdW and rev-vdW-DF2 are such single points on r²SCAN+rVV10's structures, and not those methods' own minima or saddles.", "search": "The structures were proposed by the potential PET-MAD (PET-MAD-S 1.6, learned from r²SCAN without spin), with D3(BJ) added. For binding, the whole precursor was dropped on the layer from up to 26 starts, and the lowest were briefly annealed with the layer. A reaction's own start counts as bound too, unless the potential's way in to it has a hump that would hinder it. A lower start behind such a hump is noted, or listed as a reaction if it binds by over 1.8 eV. Each search's energies count from the lowest, in DFT, of a few forms of the layer alone, among them any lower one that it had itself made. These reactions were searched, unless a note says otherwise: the sort that is fastest on the clean face and up to two others, at the roomiest places that the layer leaves, and the likeliest of a few sorts of attack on the inhibitor. For each, the precursor was lowered into the layer from up to 26 starts, held with its bonds half made, and annealed. The lowest structures were climbed to saddles, or scanned along those bonds. Where the top was low, the precursor was also drawn back out by stages, to look for a higher point on its way in. DFT then converged the best path's top and its products, but didn't follow the path between them. A saddle has a negative curvature in DFT along the reacting bonds, and may have soft unstable motions besides. Where none was reached, the top is a structure that springs held, without the springs' energy, which can lie above or below the true saddle. Where the way in has a top too, the values are for the one whose free energy at 500 K is estimated to be higher, and each rate takes whichever is higher by its own method and temperature. A second learned potential also annealed some of the best structures, and its structure is used where DFT found that clearly lower. Where that had lowered a saddle much, its products were also relaxed from there, and are given if they're clearly lower. A lower pose or path, or another reaction altogether, may exist.", "warnings": "The optimiser's points go through the program's interface for dynamics, which can warn of a trajectory's energy whenever the search jumps to an unrelated structure. A real change of electronic state at a given structure shows against its single point, and is then listed as a doubt.", "states": "All of these are r²SCAN+rVV10's, unless a key names another method. An atom's number is its place in the cell, and a bonded neighbour is any atom within about 1.3 times the sum of the covalent radii, which at a saddle can be a mere contact. Energies count from the surface before the step, with any arriving gas far away. Atoms' moments are Hirshfeld's. A slab's gap and edges are those of the whole thin slab at its k-points, surface states and underside included, so they aren't the material's own. The dipole is the whole cell's, and is positive where its positive end is on top. The room above a site is the mean distance to the inhibitors' nearest heavy atom from points 1.5, 3 and 4.5 Å above it, each counted up to 6 Å. Positions are those of the precursor and the atoms that hold it, with the vacuum along +z.", "rates": "Rates are by transition-state theory, from each named method's energies on r²SCAN+rVV10's structures, with a value for each temperature. The spread is the range of the methods' logarithms. rev-vdW-DF2 and optB88-vdW are close kin, so their agreement shows little. Gases are ideal, with their translation, rigid rotation, symmetry number and spin. Calculated vibrations are r²SCAN+rVV10's harmonic ones, of the whole molecule and of the surface's light atoms that it engages. A small imaginary one counts as real, and any under 50 cm⁻¹ is raised to that. Vibrations from the clean face are r²SCAN+rVV10's harmonic ones for the same sort of state without the inhibitor, so they leave out any entropy that crowding takes. Estimated vibrations come from a rule of ours, which turns a gas's rigid motions into soft vibrations and is fitted to calculated ones, so their prefactors are only typical ones. On 919 calculated states, most of them outside that fit, it misses the free energy's thermal part by 12% on average (about 13-fold in a rate at 280 °C), and by far more with bulky ligands, so it's shifted to match a like calculated state where there is one. Every site is taken to cover 0.2 nm², to match the calculated one, to ignore its neighbours and to trap each molecule that strikes it while it's empty. Desorption follows from that by detailed balance. “At once” marks a constant over kT/h, about 10¹³ s⁻¹, where this theory fails and no spread is given. A reaction's rate is how fast an unreacted site is converted for good, if that were its only reaction. A product can fall back until its by-product leaves, or until a further step uses it up, which is assumed to take a second. Only the time that a site spends unreacted is counted, so a rate can exceed that step's. The rate includes the wait for a molecule, so it can't exceed the collisions, and methods that all reach that limit may still differ on the barrier. Tunnelling, other conformers and a weakly bound molecule's free gliding are left out, so the spread isn't the whole error. These are single steps on an ideal face, and not rates of growth."}, "known_errors": ["This method's transition states missed our check against measurements: r²SCAN+rVV10 put 18 of 19, mostly of small molecules on silicon and metals, lower against the gas than experiments do, and was off by 0.38 eV on average (76% of their mean size, or 3.7 decades in a rate at 250 °C), and rev-vdW-DF2 by 0.30 eV (59%). A second check judged r²SCAN+rVV10's mean errors by pass marks that we fixed beforehand. Its measurements are mostly of small molecules, and its desorptions mostly of weakly bound ones, near 200 K. The 55 free-energy barriers to desorption from metals were 22% off, mostly too high, which passes, but is no better than guessing one value for all (rev-vdW-DF2 was 30% off, mostly too low, and misses). Without Au and Ag r²SCAN+rVV10's error is 32%, which would miss. The 31 on bare oxides and graphite were 18% off, which passes (rev-vdW-DF2 was 29% off, and misses). The 20 prefactors of desorption were 1.5 decades off, mostly too high, which only just passes, but is no better than guessing one value for all. The 16 free-energy barriers to a first reaction on metals were 26% off, mostly too low, which misses (rev-vdW-DF2 was 26% off, mostly too low, and misses). The 14 free-energy barriers to a layer's decomposition on metals were 51% off, mostly too high, which misses, and is no better than guessing one value for all (rev-vdW-DF2 was 50% off, and misses). The worst was four times too high, in a perfect layer that left its fragments no free site, and 3 more layers gave no value. The 10 chances that a precursor reacts at a collision were 4.2 decades off, too high in 8, which misses, and is no better than guessing one value for all (rev-vdW-DF2 was 4.0 decades off, too high in 8, and misses). About half of those references are our estimates from the dose that saturates a face, whereas the calculation is for its best site. The 12 chances that H₂ or CH₄ reacts at a collision with a metal were 1.6 decades off, too high in 12, which passes (rev-vdW-DF2 was 1.0 decades off, too high in 10, and passes). The 43 full layers' densities were 27% off, which misses. On metals the outcome was right for 42 of 43 molecules that react on heating, and 18 of 27 that leave whole, which misses. Another 5 of its slowest cases hadn't ended. No rate was checked for a precursor of Mo, Ru or Hf, on a native oxide, or for any precursor on a layer.", "The layer is one packing in a small periodic cell, on an ideal slab, and a missing molecule repeats in every cell. A real layer has a range of gaps, and boundaries and dirt, and can spread aside to make room. A co-reactant can also change it, as by hydrolysing a silane's remaining ligands. So these numbers don't say whether a real film grows. No barrier in a layer has been checked against a measurement.", "Forty cases on layers were searched again, from another seed and with twice the effort. In r²SCAN+rVV10, 76 bound states moved by 0.06 eV on average (5% of the binding), and three were lower by 0.2 to 0.9 eV. 126 reactions' tops moved by 0.15 eV (13% of their mean distance from the gas's level): 12 were lower by 0.2 to 1.3 eV, and 14 higher by 0.2 to 1.0. So the fastest rate at 250 °C moved over a hundredfold on 17 of 75 faces. Both searches share their potentials and their rules for sites, and can miss the same path.", "Outside the rates, energies are electronic ones, extrapolated to no smearing, with no zero-point, thermal or entropy terms and no spin–orbit coupling. They hold for this slab and coverage, and the slab's size wasn't varied for this case.", "These are calculated steps on ideal slabs, and no forecast of whether or where a film grows, even where the methods agree. A rule that we built on such steps called 22 of 50 published cases of selective deposition rightly (44%), where always saying “no selectivity” gets 25.", "The SiO₂ slab isn't in its lowest form. The values here count from the slab as it was prepared, unless they say otherwise."], "doubts": ["This is one patch of 1.5 nm² of one glass, whose sites differ from each other and from other patches'. It has strained small rings, and hollows about 5 Å deep."], "on_the_full_layer": {"the_layer_alone": {"room_above_the_roomiest_site_Å": 2.6, "gap_eV": {"r²SCAN+rVV10": 5.36, "HSE06-D3(BJ)": 6.26}, "band_edges_from_the_vacuum_eV": {"r²SCAN+rVV10": {"highest_filled": -6.48, "lowest_empty": -1.12}, "HSE06-D3(BJ)": {"highest_filled": -7.11, "lowest_empty": -0.85}}, "dipole_e_Å": 0.13}, "binding": {"value": {"quantity": "adsorption energy of the whole precursor, which is negative where it binds", "eV": {"r²SCAN+rVV10": -0.83, "HSE06-D3(BJ)": -0.98, "optB88-vdW": -1.14, "rev-vdW-DF2": -0.8}, "agreement": "The slab's 4 methods with dispersion agree on the sign, and span 0.34 eV, or 41% of r²SCAN+rVV10's value."}, "held_by": "no bond or hydrogen bond, going by distances", "shortest_distances_Å": {"its Cl to an inhibitor's H": 2.8}, "height_of_its_Mo_above_the_undisturbed_layer's_highest_heavy_atom_Å": -4.9, "bader_charge_of_the_bound_molecule_e": -0.02}, "reactions": [{"sort": "exchange of its Cl with the face's O–H", "equation": "O–H* + MoCl₅ → O–MoCl₄* + HCl"}, {"sort": "an attack across the Si–O bond that anchors the inhibitor", "equation": "O–[C₁₀H₂₃Si]* + MoCl₅ → O–MoCl₄* + [C₁₀H₂₃Si]Cl"}], "not_searched": ["The clean face's reaction MoCl₅ → MoCl₄* + Cl* wasn't searched here."], "rates": {"celsius": [250, 400, 550], "gas_pressure_Pa": 10, "log10_collisions_with_a_site_per_second": [4.1, 4.1, 4.0], "the_whole_molecule": {"vibrations": "estimated", "entropy_of_adsorption_J_per_mol_K_at_400_C_and_1_bar": -166, "desorption": {"log10_prefactor_per_second_at_400_C": 16.5, "arrhenius_activation_energy_eV_at_400_C": {"r²SCAN+rVV10": 0.69, "rev-vdW-DF2": 0.65, "optB88-vdW": 0.99, "HSE06-D3(BJ)": 0.84}, "log10_rate_constant_per_second": {"r²SCAN+rVV10": [9.9, 11.4, 12.3], "rev-vdW-DF2": [10.2, 11.6, 12.5], "optB88-vdW": [6.9, 9.1, 10.4], "HSE06-D3(BJ)": [8.5, 10.3, 11.4], "spread": [3.3, 2.5, 2.1]}}, "log10_share_of_sites_taken_if_it_did_not_react": {"r²SCAN+rVV10": [-5.7, -7.3, -8.3], "rev-vdW-DF2": [-6.1, -7.6, -8.5], "optB88-vdW": [-2.8, -5.0, -6.4], "HSE06-D3(BJ)": [-4.3, -6.2, -7.4], "spread": [3.3, 2.6, 2.1]}}, "reactions": [{"equation": "O–H* + MoCl₅ → O–MoCl₄* + HCl"}, {"equation": "O–[C₁₀H₂₃Si]* + MoCl₅ → O–MoCl₄* + [C₁₀H₂₃Si]Cl, where the inhibitor's group is in square brackets", "vibrations": "estimated", "over_its_transition_state_from_the_bound_molecule": {"log10_prefactor_per_second_at_400_C": 12.2, "arrhenius_activation_energy_eV_at_400_C": {"r²SCAN+rVV10": 2.39, "rev-vdW-DF2": 2.54, "optB88-vdW": 2.71, "HSE06-D3(BJ)": 2.63}, "log10_rate_constant_per_second": {"r²SCAN+rVV10": [-10.8, -5.7, -2.4], "rev-vdW-DF2": [-12.2, -6.8, -3.3], "optB88-vdW": [-13.9, -8.1, -4.4], "HSE06-D3(BJ)": [-13.1, -7.5, -3.9], "spread": [3.1, 2.4, 2.0]}}, "log10_reverse_rate_constant_per_second": {"r²SCAN+rVV10": [3.3, 5.5, 6.9], "rev-vdW-DF2": [3.4, 5.6, 7.0], "optB88-vdW": [3.6, 5.7, 7.1], "HSE06-D3(BJ)": [2.1, 4.5, 6.1], "spread": [1.5, 1.2, 1.0]}, "log10_chance_that_a_colliding_molecule_reacts_before_it_leaves": {"r²SCAN+rVV10": [-20.7, -17.1, -14.7], "rev-vdW-DF2": [-22.5, -18.5, -15.9], "optB88-vdW": [-20.8, -17.2, -14.8], "HSE06-D3(BJ)": [-21.6, -17.8, -15.3], "spread": [1.8, 1.4, 1.2]}, "log10_rate_per_site_per_second_if_it_were_the_only_reaction": {"r²SCAN+rVV10": [-16.5, -13.0, -10.7], "rev-vdW-DF2": [-18.3, -14.4, -11.8], "optB88-vdW": [-16.7, -13.1, -10.8], "HSE06-D3(BJ)": [-17.5, -13.7, -11.3], "spread": [1.8, 1.4, 1.1]}}]}}, "on_the_layer_with_one_molecule_missing": {"the_layer_alone": {"room_above_the_roomiest_site_Å": 3.8, "gap_eV": {"r²SCAN+rVV10": 5.16, "HSE06-D3(BJ)": 6.06}, "band_edges_from_the_vacuum_eV": {"r²SCAN+rVV10": {"highest_filled": -6.56, "lowest_empty": -1.4}, "HSE06-D3(BJ)": {"highest_filled": -7.19, "lowest_empty": -1.13}}, "dipole_e_Å": -0.08}, "binding": {"value": {"quantity": "adsorption energy of the whole precursor, which is negative where it binds", "eV": {"r²SCAN+rVV10": -0.67, "HSE06-D3(BJ)": -0.75, "optB88-vdW": -0.89, "rev-vdW-DF2": -0.61}, "agreement": "The slab's 4 methods with dispersion agree on the sign, and span 0.28 eV, or 42% of r²SCAN+rVV10's value."}, "held_by": "no bond or hydrogen bond, going by distances", "shortest_distances_Å": {"its Cl to an inhibitor's H": 2.75}, "height_of_its_Mo_above_the_undisturbed_layer's_highest_heavy_atom_Å": -2.1, "bader_charge_of_the_bound_molecule_e": -0.04, "notes_on_the_results": {"doubts": ["The precursor binds less strongly here than on the full layer. That layer's pose was tried here too, less the missing molecule, and did worse than there.", "The search met a form of the layer that lies 0.50 eV below the one that it was given, and its energies count from that."]}}, "reactions": [{"sort": "exchange of its Cl with the face's O–H", "equation": "O–H* + MoCl₅ → O–MoCl₄* + HCl", "outcome": "DFT converged a saddle, which in the learned potential leads from the whole precursor to the products. On the way in between the inhibitors, the potential found no hump that lay above both its own top of the reaction and a level 1.1 eV under the gas.", "values": [{"quantity": "energy of the saddle, from the layer and the gas apart", "eV": {"r²SCAN+rVV10": -0.07, "HSE06-D3(BJ)": -0.11, "optB88-vdW": -0.12, "rev-vdW-DF2": 0.13}, "agreement": "The slab's 4 methods with dispersion disagree on the sign, and span 0.25 eV, about a value near zero."}, {"quantity": "barrier, from the bound precursor to the saddle", "eV": {"r²SCAN+rVV10": 0.59, "HSE06-D3(BJ)": 0.65, "optB88-vdW": 0.78, "rev-vdW-DF2": 0.74}, "agreement": "The slab's 4 methods with dispersion span 0.19 eV, or 32% of r²SCAN+rVV10's value."}, {"quantity": "that top less the same reaction's on the clean face, each from its own reactants apart, in its own cell and at its own best site, which needn't be the same one", "eV": {"r²SCAN+rVV10": 0.34, "HSE06-D3(BJ)": 0.4, "optB88-vdW": 0.51, "rev-vdW-DF2": 0.44}, "agreement": "The slab's 4 methods with dispersion agree on the sign, and span 0.17 eV, or 50% of r²SCAN+rVV10's value."}, {"quantity": "reaction energy with all the products on the surface, from the layer and the gas apart", "eV": {"r²SCAN+rVV10": -0.09, "HSE06-D3(BJ)": -0.14, "optB88-vdW": -0.15, "rev-vdW-DF2": 0.11}, "agreement": "The slab's 4 methods with dispersion disagree on the sign, and span 0.26 eV, about a value near zero."}, {"quantity": "reaction energy with its last product in the gas, from the layer and the gas apart", "eV": {"r²SCAN+rVV10": -0.06, "HSE06-D3(BJ)": -0.3, "optB88-vdW": -0.22, "rev-vdW-DF2": 0.02}, "agreement": "The slab's 4 methods with dispersion lie on both sides of zero, and span 0.32 eV, about a value near zero."}], "states": [{"state": "the reaction's top", "energy_eV": -0.07, "lengths_Å": {"H95–Cl203": 1.57, "Mo201–O96": 1.91, "O94–H95": 1.2, "H97–O94": 0.98, "Mo201–Cl203": 2.63, "O96–H97": 1.81}, "height_of_its_Mo_above_the_undisturbed_layer's_highest_heavy_atom_Å": -6.1, "bonded_neighbours_Å": {"O94": "H97 0.98, H95 1.20, Si72 1.68", "H95": "O94 1.20, Cl203 1.57", "O96": "Si74 1.63, Mo201 1.91", "H97": "O94 0.98", "Mo201": "O96 1.91, Cl206 2.27, Cl205 2.27, Cl204 2.31, Cl202 2.31, Cl203 2.63", "Cl203": "H95 1.57, Mo201 2.63"}, "bader_charges_e": {"O94": -1.41, "H95": 0.57, "O96": -1.37, "H97": 0.67, "Mo201": 2.23, "Cl203": -0.55}, "moments_muB": {"cell": 1.0, "Mo201": 0.79}, "gap_eV": {"r²SCAN+rVV10": 0.67, "HSE06-D3(BJ)": 1.85}, "dipole_e_Å": -0.54}, {"state": "the products on the surface", "energy_eV": -0.09, "lengths_Å": {"H95–Cl203": 1.39, "Mo201–O96": 1.88, "O94–H95": 1.48, "H97–O94": 0.97, "Mo201–Cl203": 2.72, "O96–H97": 1.94}, "height_of_its_Mo_above_the_undisturbed_layer's_highest_heavy_atom_Å": -6.1, "bonded_neighbours_Å": {"O94": "H97 0.97, Si72 1.65", "H95": "Cl203 1.39", "O96": "Si74 1.64, Mo201 1.88", "H97": "O94 0.97", "Mo201": "O96 1.88, Cl206 2.25, Cl205 2.28, Cl204 2.31, Cl202 2.31, Cl203 2.72", "Cl203": "H95 1.39, Mo201 2.72"}, "bader_charges_e": {"O94": -1.43, "H95": 0.48, "O96": -1.34, "H97": 0.64, "Mo201": 2.23, "Cl203": -0.45}, "moments_muB": {"cell": 1.0, "Mo201": 0.78}, "gap_eV": {"r²SCAN+rVV10": 0.73, "HSE06-D3(BJ)": 1.91}, "dipole_e_Å": -0.46}, {"state": "the surface without what leaves", "energy_eV": -0.06, "lengths_Å": {"Mo201–O96": 1.8, "H97–O94": 0.97, "O96–H97": 3.16}, "height_of_its_Mo_above_the_undisturbed_layer's_highest_heavy_atom_Å": -6.2, "bonded_neighbours_Å": {"O94": "H97 0.97, Si72 1.63", "O96": "Si74 1.68, Mo201 1.80", "H97": "O94 0.97", "Mo201": "O96 1.80, Cl206 2.28, Cl205 2.29, Cl202 2.29, Cl204 2.30"}, "bader_charges_e": {"O94": -1.46, "O96": -1.23, "H97": 0.62, "Mo201": 2.2}, "moments_muB": {"cell": 1.0, "Mo201": 0.79}, "gap_eV": {"r²SCAN+rVV10": 1.23, "HSE06-D3(BJ)": 2.45}, "dipole_e_Å": -0.36}], "positions_Å": {"the reaction's top": "Si72 8.30 6.46 14.79; Si74 7.28 1.84 14.75; O94 8.10 5.00 15.60; H95 8.60 4.52 16.57; O96 6.94 2.74 16.07; H97 7.34 4.40 15.44; Mo201 6.70 2.35 17.92; Cl202 7.82 0.34 17.65; Cl203 8.97 3.68 17.84; Cl204 5.47 4.28 18.25; Cl205 7.19 2.29 20.14; Cl206 4.75 1.22 17.75"}, "notes_on_the_results": {"doubts": ["The search met a form of the layer that lies 0.50 eV below the one that it was given, and its energies count from that."]}}, {"sort": "an attack across the Si–O bond that anchors the inhibitor", "equation": "O–[C₁₀H₂₃Si]* + MoCl₅ → O–MoCl₄* + [C₁₀H₂₃Si]Cl"}], "not_searched": ["The clean face's reaction MoCl₅ → MoCl₄* + Cl* wasn't searched here."], "rates": {"celsius": [250, 400, 550], "gas_pressure_Pa": 10, "log10_collisions_with_a_site_per_second": [4.1, 4.1, 4.0], "the_whole_molecule": {"vibrations": "estimated", "entropy_of_adsorption_J_per_mol_K_at_400_C_and_1_bar": -166, "desorption": {"log10_prefactor_per_second_at_400_C": 16.5, "arrhenius_activation_energy_eV_at_400_C": {"r²SCAN+rVV10": 0.52, "rev-vdW-DF2": 0.47, "optB88-vdW": 0.75, "HSE06-D3(BJ)": 0.61}, "log10_rate_constant_per_second": {"r²SCAN+rVV10": [11.5, 12.7, "at once"], "rev-vdW-DF2": [12.0, 13.0, "at once"], "optB88-vdW": [9.3, 11.0, 12.0], "HSE06-D3(BJ)": [10.6, 12.0, 12.8], "spread": [2.7, 2.0, null]}}, "log10_share_of_sites_taken_if_it_did_not_react": {"r²SCAN+rVV10": [-7.4, -8.6, -9.3], "rev-vdW-DF2": [-7.9, -9.0, -9.6], "optB88-vdW": [-5.2, -6.9, -7.9], "HSE06-D3(BJ)": [-6.5, -7.9, -8.8], "spread": [2.7, 2.1, 1.7]}}, "reactions": [{"equation": "O–H* + MoCl₅ → O–MoCl₄* + HCl", "vibrations": "calculated and from the clean face and estimated", "over_its_transition_state_from_the_bound_molecule": {"log10_prefactor_per_second_at_400_C": 10.6, "arrhenius_activation_energy_eV_at_400_C": {"r²SCAN+rVV10": 0.46, "rev-vdW-DF2": 0.61, "optB88-vdW": 0.64, "HSE06-D3(BJ)": 0.51}, "log10_rate_constant_per_second": {"r²SCAN+rVV10": [6.2, 7.2, 7.8], "rev-vdW-DF2": [4.8, 6.1, 6.9], "optB88-vdW": [4.4, 5.8, 6.7], "HSE06-D3(BJ)": [5.7, 6.8, 7.5], "spread": [1.8, 1.4, 1.1]}}, "log10_reverse_rate_constant_per_second": {"r²SCAN+rVV10": [10.0, 9.9, 9.9], "rev-vdW-DF2": [10.0, 9.9, 9.9], "optB88-vdW": [9.8, 9.8, 9.7], "HSE06-D3(BJ)": [9.9, 9.9, 9.8], "spread": [0.2, 0.1, 0.2]}, "desorption_of_its_by_product": "at once", "log10_chance_that_a_colliding_molecule_reacts_before_it_leaves": {"r²SCAN+rVV10": [-5.3, -5.5, -5.5], "rev-vdW-DF2": [-7.2, -7.0, -6.7], "optB88-vdW": [-4.9, -5.1, -5.3], "HSE06-D3(BJ)": [-5.0, -5.2, -5.3], "spread": [2.3, 1.9, 1.4]}, "log10_rate_per_site_per_second_if_it_were_the_only_reaction": {"r²SCAN+rVV10": [-1.1, -1.4, -1.5], "rev-vdW-DF2": [-3.1, -2.9, -2.7], "optB88-vdW": [-0.7, -1.1, -1.2], "HSE06-D3(BJ)": [-0.8, -1.1, -1.3], "spread": [2.4, 1.8, 1.5]}}, {"equation": "O–[C₁₀H₂₃Si]* + MoCl₅ → O–MoCl₄* + [C₁₀H₂₃Si]Cl, where the inhibitor's group is in square brackets", "vibrations": "estimated", "over_its_transition_state_from_the_bound_molecule": {"log10_prefactor_per_second_at_400_C": 10.6, "log10_rate_constant_per_second": {"r²SCAN+rVV10": [-16.1, -10.1, -6.4], "rev-vdW-DF2": [-16.6, -10.5, -6.7], "optB88-vdW": [-16.2, -10.2, -6.4], "HSE06-D3(BJ)": [-17.5, -11.2, -7.3], "spread": [1.4, 1.1, 0.9]}}, "log10_rate_per_site_per_second_if_it_were_the_only_reaction": {"r²SCAN+rVV10": [-23.4, -18.7, -15.6], "rev-vdW-DF2": [-24.4, -19.5, -16.3], "optB88-vdW": [-21.3, -17.1, -14.3], "HSE06-D3(BJ)": [-24.0, -19.1, -16.0], "spread": [3.1, 2.4, 2.0]}}]}}, "run_times": ["annealing of the layer with the learned potential PET-MAD and D3(BJ), 2 runs (200 to 233 atoms): 1,495 to 1,581 s each on 16 vCPUs (AMD EPYC).", "search for the precursor's poses on the layer with the learned potential PET-MAD and D3(BJ), 2 runs (206 to 239 atoms): 1,107 to 1,556 s each on 16 vCPUs (AMD EPYC).", "search for the precursor's reaction in the layer with the learned potential PET-MAD and D3(BJ), 4 runs (206 to 239 atoms): 3,851 to 5,458 s each on 16 vCPUs (AMD EPYC).", "r²SCAN+rVV10 relaxation of a molecule in the DFT code, with the learned potential PET-MAD choosing the steps, 2 runs (2 to 6 atoms): 15 to 104 s each on 8 vCPUs (AMD EPYC).", "r²SCAN+rVV10 single point of a molecule in the DFT code, with a search for lower electronic states, 2 runs (2 to 6 atoms): 16 to 59 s each on 8 vCPUs (AMD EPYC).", "r²SCAN+rVV10 relaxation, with the learned potential PET-MAD choosing the steps, 29 runs (171 to 239 atoms): 35 to 1,116 s each on 16 vCPUs (AMD EPYC, Intel Xeon).", "anneals by molecular dynamics, and relaxations with a learned potential, and not DFT, 7 runs (206 to 239 atoms): 79 to 199 s each on one shared H100.", "r²SCAN+rVV10 single point, with a search for lower electronic states, 20 runs (171 to 239 atoms): 79 to 789 s each on 16 vCPUs (AMD EPYC, Intel Xeon).", "r²SCAN+rVV10 search for a saddle in the DFT code, with the learned potential PET-MAD choosing the steps, 8 runs (206 to 239 atoms): 358 to 587 s each on 16 vCPUs (AMD EPYC).", "r²SCAN+rVV10 relaxation of a molecule in the DFT code, with the learned potential PET-MAD choosing the steps, 2 runs (35 atoms): 68 to 74 s each on 16 vCPUs (AMD EPYC, Intel Xeon).", "r²SCAN+rVV10 single point of a molecule in the DFT code, with a search for lower electronic states, 2 runs (35 atoms): 102 to 128 s each on 16 vCPUs (Intel Xeon).", "rev-vdW-DF2 single point, with a search for lower electronic states, 5 runs (200 to 239 atoms): 91 to 143 s each on 16 vCPUs (AMD EPYC, Intel Xeon).", "optB88-vdW single point, with a search for lower electronic states, 5 runs (200 to 239 atoms): 57 to 173 s each on 16 vCPUs (AMD EPYC, Intel Xeon).", "HSE06-D3(BJ) single point, with a search for lower electronic states, 5 runs (200 to 239 atoms): 235 to 667 s each on 16 vCPUs (AMD EPYC, Intel Xeon).", "rev-vdW-DF2 single point of a molecule in the DFT code, with a search for lower electronic states, 2 runs (2 to 6 atoms): 15 to 35 s each on 8 vCPUs (AMD EPYC).", "optB88-vdW single point of a molecule in the DFT code, with a search for lower electronic states, 2 runs (2 to 6 atoms): 11 to 36 s each on 8 vCPUs (AMD EPYC).", "HSE06-D3(BJ) single point of a molecule in the DFT code, with a search for lower electronic states (6 atoms): 16 s on one H200.", "HSE06-D3(BJ) single point of a molecule in the DFT code, with a search for lower electronic states (2 atoms): 14 s on 8 vCPUs (AMD EPYC).", "rev-vdW-DF2 single point of a molecule in the DFT code, with a search for lower electronic states, 2 runs (35 atoms): 27 to 84 s each on 16 vCPUs (AMD EPYC, Intel Xeon).", "optB88-vdW single point of a molecule in the DFT code, with a search for lower electronic states, 2 runs (35 atoms): 36 to 54 s each on 16 vCPUs (Intel Xeon).", "HSE06-D3(BJ) single point of a molecule in the DFT code, with a search for lower electronic states, 2 runs (35 atoms): 168 to 201 s each on 16 vCPUs (Intel Xeon).", "rev-vdW-DF2 single points on 7 structures in the DFT code, with a search for lower electronic states, 2 runs (206 to 239 atoms): 778 to 2,698 s each on 16 vCPUs (AMD EPYC, Intel Xeon).", "optB88-vdW single points on 7 structures in the DFT code, with a search for lower electronic states, 2 runs (206 to 239 atoms): 2,009 to 2,461 s each on 16 vCPUs (Intel Xeon).", "HSE06-D3(BJ) single points on 7 structures in the DFT code, with a search for lower electronic states, 2 runs (206 to 239 atoms): 9,130 to 11,189 s each on 16 vCPUs (Intel Xeon).", "r²SCAN+rVV10 force constants by finite differences in the DFT code, 2 runs (200 to 206 atoms): 303 to 4,117 s each on 16 vCPUs (AMD EPYC, Intel Xeon).", "r²SCAN+rVV10 force constants by finite differences in the DFT code (6 atoms): 446 s on 8 vCPUs (AMD EPYC)."]}